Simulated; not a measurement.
{"formula": "La4CuO7", "space_group": "C2/m", "property": "magnetic ground state among collinear orders", "method": {"name": "r²SCAN", "program": "dft", "known_error": "On insulators without a U in our tests, it told rightly whether a magnet has a net moment or is an antiferromagnet in 124 of 135, missed measured ordered moments by 0.4 μB on average, and gave an order to 9 of 22 that really have none."}, "notes": ["The moments are spins alone, and a site's is that within a sphere whose radius is about 0.4 of its atom's shortest bond.", "A label such as O2 counts that element's sites, in the structure's order."], "caution": "Some of these results are doubtful; see the notes after them.", "structure": {"cell": {"a": 13.371, "b": 4.047, "c": 9.22, "beta": 133.11}, "sites": [["La", "4i", 0.2551, 0, 0.8481], ["La", "4i", 0.4176, 0, 0.6185], ["Cu", "2a", 0, 0, 0], ["O", "2b", 0, 0.5, 0], ["O", "4i", 0.0823, 0, 0.8941], ["O", "4i", 0.2046, 0, 0.5559], ["O", "4i", 0.3669, 0, 0.2988]], "relaxed_in": "r²SCAN", "starting_structure": "a calculated one, made by putting other elements into a structure from the Materials Project or the Crystallography Open Database and relaxing it with the learned potential PET-OMat"}, "values": {"magnetic_order": "antiferromagnetic", "kind_of_order_is_decided_in_this_method": true, "net_moment_μB_per_formula_unit": 0.0, "site_moments_μB": {"Cu": [0.45, -0.45], "O2": [0.05, -0.05]}, "list_of_orders": [{"order": "the ground state's order (spins opposed in all of the Cu–Cu pairs at 4.05 Å)", "energy_meV_per_magnetic_atom": -56}, {"order": "no moments", "energy_meV_per_magnetic_atom": 0}]}, "ground_state": {"method": "r²SCAN", "program": "dft", "energy_above_hull_meV_per_atom": 0}, "notes_on_the_results": {"notes": ["By their coarse meshes of k-points, the list's energies can be several meV off.", "Spins are opposed in all of the Cu–Cu pairs at 4.05 Å. The spins form alternating (110) layers, 3.7 Å apart. The pairs that O bridges at over 140° are Cu–O–Cu at 4.05 Å (180°), all opposed.", "This is the lowest state found from six collinear starts. The list's distances and energies, per Cu, are from rougher runs with fewer k-points, on the structure relaxed from parallel spins. With the two compared states relaxed and with the full k-points, this state lies 64 meV per Cu below the state without moments. In the list, the state at 0 is a metal.", "Without a U, the gap in r²SCAN of a compound with moments on an open d shell can be several times too narrow."]}}